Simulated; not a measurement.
{"formula": "C8H6O5Zn", "space_group": "C2/c", "property": "lattice thermal conductivity", "of": {"temperature_K": 300}, "method": {"name": "the phonons' Boltzmann equation by relaxation times, with three-phonon and isotope scattering, and wave-like tunnelling between branches, on forces from r²SCAN+rVV10", "program": "The DFT code and phono3py 4.13, with our own scripts for the force constants", "known_error": "In our tests near 300 K, some in PBEsol, crystals that were too anharmonic for this method or had imaginary modes came out at 0.3 to 4 times the measured value."}, "notes": ["Hydrogen's zero-point motion is large, and its effect on the force constants is left out. An element's sites are numbered in the order in which the structure lists them.", "Wavevectors q are in the reciprocal axes of the conventional cell.", "The remaining notes are on the crystal's structure and ground state.", "The gap in r²SCAN+rVV10 is typically 20 to 30% too narrow, by our tests."], "caution": "Some of these results are doubtful; see the notes after them.", "values": {"conductivity_W_per_m_K": null}, "structure": {"cell": {"a": 17.934, "b": 6.446, "c": 6.862, "beta": 92.5}, "sites": [["Zn", "4e", 0, 0.1897, 0.25], ["H", "8f", 0.0231, 0.4095, 0.848], ["H", "8f", 0.1392, 0.4626, 0.0701], ["H", "8f", 0.233, 0.1046, 0.3661], ["C", "8f", 0.1024, 0.0851, 0.9257], ["C", "8f", 0.1787, 0.1708, 0.9632], ["C", "8f", 0.1879, 0.3709, 0.0388], ["C", "8f", 0.2411, 0.0503, 0.9245], ["O", "4e", 0, 0.4959, 0.25], ["O", "8f", 0.0459, 0.193, 0.9653], ["O", "8f", 0.0972, 0.0947, 0.3525]], "relaxed_in": "r²SCAN+rVV10", "starting_structure": "a measured one from the Crystallography Open Database"}, "ground_state": {"method": "r²SCAN+rVV10", "program": "dft", "energy_above_hull_meV_per_atom": 148, "magnetic_order": "none"}, "notes_on_the_results": {"notes": ["The conductivity isn't settled, since the fitted force constants give imaginary phonons, among them one of 10i cm⁻¹ at q = (0, 1/5, 0) (in the Brillouin zone of C2/c), with 42% of its kinetic energy on O (18% on O1 and 13% on O2), 32% on C and 23% on Zn, which may be the fit's error or a real instability.", "With the imaginary modes simply left out, phono3py gives 1.3 W/(m K) at 300 K, as a mean over directions, with principal values from 0.65 to 2.1. That is by relaxation times and tunnelling, and without four-phonon scattering. It may be far off, and counts as no value. In our test in DFT, five real crystals with modes of up to 110i cm⁻¹ came out at 0.3 to 1.9 times their measured conductivities.", "Its harmonic spectrum, by frozen waves, leaves it unsettled whether any mode is imaginary. The lowest came out at 16i cm⁻¹ at q = (1, 1/3, 0)."]}, "run_times": {"this_property": ["Drawing of randomly displaced supercells: 6 s on 4 vCPUs (AMD EPYC).", "r²SCAN+rVV10 single point, 74 runs: from 5 s (120 atoms, 4 k-points) to 39 s (200 atoms, 4 k-points) on 16 vCPUs, summing to 17 min.", "r²SCAN DFPT permittivity and Born charges with their ground state (40 atoms, 24 k-points, further k-points of its own for the field's response): 11 s on 16 vCPUs (AMD EPYC).", "phono3py, harmonic phonons, after a fit of force constants to given forces (40 atoms, 150 q-points): 12 min on 16 vCPUs (AMD EPYC).", "phono3py, phonon Boltzmann transport by relaxation times with three-phonon scattering, after a fit of force constants to given forces (40 atoms, 150 q-points): 22 min on 16 vCPUs (Intel Xeon).", "Together these used 14 vCPU-hours."]}}